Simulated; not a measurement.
{"material": "amorphous SiO₂/largely crystalline HfO₂ with an oxide layer of 50% Sn and 50% Te", "family": "dipole layers between amorphous silica and largely crystalline hafnia", "design": {"dopant": "Sn", "codopant": "Te", "share": 50}, "added_cations_1e14_per_cm2": {"Sn": 3.63, "Te": 3.63}, "method": "Learned potentials made this structure. NEP89 quenched the two films, and PET-MAD relaxed them, and then, with every mass set to 25 u, melted the middle of the stack at 5000 K, held it at 3200 K for 4.5 ps, cooled it to 1400 K in 9 ps and then to 100 K, and relaxed it. r²SCAN at 500 eV (PAW, Γ point, dipole correction) then relaxed it for up to 12 steps, towards 0.12 eV/Å. Atoms tagged 0 stayed where the potentials put them, and those tagged 2 moved as one body. The undoped stacks' and crystalline oxides' values were calculated beforehand in the DFT code, with the same PAW files. A threshold shift is the vacuum step of a blank, which is the same stack with a layer of HfO₂, less this stack's.", "check_against_measurements": "This method missed its check: for six elements, differences between mean shifts were 0.32 V off, where 0.25 was allowed and predicting no change gives 0.44. That supports a large change's direction, and not its size. The other quantities are unchecked. No measured shift was compared for Sn. No measured shift was compared for Te.", "limits": "There is no silicon channel, gate metal or fixed charge, and the layer was put at the interface by hand. The potentials have no explicit long-range electrostatics. PET-MAD's energies favour large dipoles more than r²SCAN's do, so it probably exaggerates differences between layers. The slab's free faces can set its gap. The melt's height is fixed by an assumed volume for each oxide, which the added thickness mostly repeats.", "note": "This is one small glass. Its step scatters from glass to glass by 0.6 to 1.2 V, depending on the layer, so only the mean of many is a prediction. A state's shares are as the DFT code divides it among the atoms, and another division would give other shares.", "zero_of_the_shifts": "The blank only adds HfO₂ to HfO₂, which should shift nothing, yet its vacuum step lies 0.26 ± 0.05 V from that of the stack with no layer, for an unknown cause. So the zero of these shifts is unsure by about that much, and those from the blank were mostly more negative than the measured ones.", "threshold_shift_of_all_cells_V": {"mean": -0.39, "standard_error": 0.078, "cells": 126, "mean_from_the_stack_with_no_layer": -0.134}, "r2SCAN": {"vacuum_step_hafnia_less_silica_eV": -1.536, "slab_gap_eV": 3.646, "highest_filled_state_shares": {"Si": 0.01, "O": 0.82, "Hf": 0.01, "Sn": 0.0, "Te": 0.16}, "lowest_empty_state_shares": {"Si": 0.0, "O": 0.5, "Hf": 0.25, "Sn": 0.19, "Te": 0.06}, "threshold_shift_V": 0.008, "largest_force_left_eV_per_angstrom": 0.069, "dopants": {"Sn": {"effective_coordination_number": 5.24, "oxygen_bond_angstrom": 2.048, "share_of_its_oxygens_on_Si": 0.15, "share_of_its_oxygens_on_Hf": 0.65}, "Te": {"effective_coordination_number": 3.21, "oxygen_bond_angstrom": 1.914, "share_of_its_oxygens_on_Si": 0.08, "share_of_its_oxygens_on_Hf": 0.77}}, "Si_O_Si_bridges": 45, "oxygens_on_one_Si": 6, "O_O_bonds": 0}, "structure_from_the_learned_potentials": {"cell_angstrom": [10.5, 10.5, 30.0], "elements": "Si O O O O O O O O O Si O Si O O Si Si Si O O O O Si O O O O O Si O O Si O O O Si Si O O O O O O O O Si O Si O O Si Si Si O Si Si Si Si O O Si O O Si O O O Si O O Si O O O Hf Hf Hf O O Hf Hf O O O O Hf O O O Hf O O Hf O O O Hf O O Hf Hf Hf O Hf O O O O Hf O Hf O O O Hf Hf O O O O Hf O Hf O Hf O O O O Hf O O O O O O O Hf O O O O Hf Hf Sn O O O O O O O O Te O O O Sn O O Te Sn O Te O O Te Sn", "tags": "101111111000101100001001001001001111110001001000101111111000110011000111211211111111222211121212121221211221222221112122212122121222112111211222111111111111111111111111", "positions_angstrom": [[6.739, 4.312, 11.594], [1.604, 3.578, 8.772], [8.744, 1.634, 9.929], [1.189, 2.683, 11.263], [7.101, 5.746, 12.303], [8.467, 9.567, 9.891], [7.244, 0.647, 12.025], [6.123, 4.72, 10.151], [5.43, 9.537, 10.916], [5.848, 6.997, 9.135], [1.526, 3.075, 7.239], [8.261, 9.441, 5.508], [8.378, 1.708, 11.509], [1.726, 1.472, 7.174], [9.034, 7.781, 11.989], [9.239, 8.213, 10.423], [8.939, 3.014, 6.154], [4.393, 4.19, 7.181], [9.164, 0.213, 7.631], [5.529, 4.785, 6.122], [4.27, 1.227, 10.6], [5.599, 0.946, 6.336], [9.341, 0.075, 6.013], [1.647, 0.152, 12.493], [7.541, 5.536, 7.692], [2.897, 3.779, 6.575], [5.574, 3.286, 12.129], [0.413, 10.182, 5.751], [8.28, 0.438, 8.951], [2.147, 7.49, 12.631], [4.138, 5.215, 8.414], [7.196, 8.347, 6.14], [1.581, 5.344, 10.863], [6.752, 8.464, 12.818], [0.729, 0.433, 10.094], [0.747, 1.134, 11.575], [1.36, 9.517, 9.612], [1.587, 3.412, 14.615], [1.435, 9.415, 7.991], [3.192, 10.084, 6.103], [8.231, 4.339, 5.451], [6.366, 4.341, 19.098], [5.116, 2.912, 7.877], [6.744, 0.899, 8.666], [8.565, 6.906, 9.718], [7.1, 5.345, 6.132], [7.702, 2.66, 7.178], [7.386, 6.855, 8.636], [2.876, 9.424, 10.189], [7.171, 6.848, 5.452], [1.894, 3.822, 10.337], [4.941, 5.777, 9.711], [4.238, 2.566, 11.515], [9.764, 1.308, 12.266], [4.297, 10.201, 9.972], [7.76, 7.186, 12.849], [6.152, 9.914, 12.347], [1.708, 10.411, 6.735], [7.702, 8.119, 7.669], [9.097, 1.572, 5.362], [3.011, 3.649, 13.844], [2.95, 5.039, 13.012], [4.488, 10.1, 8.332], [6.295, 1.896, 7.475], [0.333, 8.361, 10.133], [8.21, 6.793, 14.353], [5.653, 8.899, 6.158], [4.717, 10.113, 6.723], [10.487, 3.394, 6.665], [3.502, 3.64, 10.551], [2.653, 6.164, 11.848], [3.999, 6.348, 10.909], [4.705, 5.974, 24.638], [0.507, 7.684, 18.936], [7.268, 6.144, 15.963], [6.144, 9.478, 23.111], [9.937, 5.905, 18.396], [3.55, 6.088, 20.744], [3.136, 1.394, 15.606], [7.916, 0.788, 20.479], [2.2, 7.681, 20.333], [9.003, 2.582, 20.682], [4.962, 2.659, 17.23], [6.357, 5.98, 21.008], [2.264, 5.976, 24.586], [0.894, 2.477, 23.106], [9.956, 9.476, 24.637], [5.029, 0.727, 22.82], [0.952, 4.525, 19.044], [5.359, 2.516, 19.189], [8.861, 9.216, 19.968], [10.278, 7.727, 22.823], [3.97, 7.654, 16.547], [5.03, 7.726, 22.824], [6.486, 9.579, 20.975], [10.28, 4.227, 22.822], [4.681, 0.273, 15.478], [2.264, 2.477, 24.579], [3.371, 9.07, 15.107], [8.81, 4.225, 24.215], [6.147, 2.476, 23.116], [7.833, 4.3, 20.443], [9.956, 5.976, 24.637], [7.541, 7.698, 20.527], [8.3, 6.696, 17.514], [5.03, 4.225, 22.823], [2.305, 0.724, 22.624], [5.744, 7.359, 15.806], [0.895, 5.977, 23.111], [2.264, 9.48, 24.584], [3.557, 4.224, 24.212], [7.515, 2.479, 24.593], [7.558, 4.222, 22.63], [8.812, 6.148, 20.219], [2.251, 4.438, 20.542], [4.954, 5.943, 19.339], [7.557, 0.732, 22.631], [6.476, 2.459, 20.963], [7.556, 7.726, 22.63], [4.705, 9.476, 24.635], [3.558, 0.725, 24.209], [6.57, 0.756, 18.966], [6.144, 5.975, 23.113], [3.854, 3.946, 19.416], [3.559, 7.725, 24.213], [7.514, 9.48, 24.584], [0.107, 5.66, 16.507], [2.307, 4.228, 22.625], [1.122, 9.376, 21.076], [8.809, 7.726, 24.214], [9.958, 2.475, 24.635], [10.278, 0.726, 22.819], [0.538, 7.961, 14.929], [1.382, 2.389, 20.704], [4.705, 2.474, 24.638], [4.025, 1.058, 19.644], [8.976, 4.077, 18.644], [2.286, 0.433, 20.457], [7.515, 5.977, 24.586], [1.176, 2.281, 17.572], [1.09, 6.056, 21.06], [2.307, 7.726, 22.629], [0.894, 9.476, 23.11], [8.81, 0.726, 24.214], [1.733, 9.236, 13.91], [3.379, 2.399, 12.884], [7.309, 4.134, 15.724], [3.596, 9.236, 20.45], [8.019, 3.302, 11.714], [6.584, 1.231, 15.675], [6.03, 7.775, 19.154], [5.199, 10.454, 13.532], [4.808, 5.484, 17.229], [10.172, 9.5, 18.452], [0.656, 10.48, 15.08], [1.386, 10.266, 18.743], [9.43, 2.194, 15.905], [1.058, 1.756, 15.692], [2.645, 6.321, 15.711], [3.416, 7.307, 18.529], [7.828, 2.459, 14.955], [10.404, 2.693, 19.03], [9.5, 0.846, 19.04], [3.687, 3.967, 16.768], [4.226, 3.932, 14.93], [4.679, 9.612, 17.274], [0.93, 6.125, 14.89], [5.155, 9.707, 19.255]]}, "structure_after_r2SCAN": {"cell_angstrom": [10.5, 10.5, 30.0], "elements": "Si O O O O O O O O O Si O Si O O Si Si Si O O O O Si O O O O O Si O O Si O O O Si Si O O O O O O O O Si O Si O O Si Si Si O Si Si Si Si O O Si O O Si O O O Si O O Si O O O Hf Hf Hf O O Hf Hf O O O O Hf O O O Hf O O Hf O O O Hf O O Hf Hf Hf O Hf O O O O Hf O Hf O O O Hf Hf O O O O Hf O Hf O Hf O O O O Hf O O O O O O O Hf O O O O Hf Hf Sn O O O O O O O O Te O O O Sn O O Te Sn O Te O O Te Sn", "tags": "101111111000101100001001001001001111110001001000101111111000110011000111211211111111222211121212121221211221222221112122212122121222112111211222111111111111111111111111", "positions_angstrom": [[6.764, 4.318, 11.565], [1.604, 3.578, 8.772], [8.774, 1.65, 9.892], [1.198, 2.703, 11.255], [7.114, 5.754, 12.273], [8.476, 9.571, 9.894], [7.271, 0.65, 11.961], [6.142, 4.719, 10.124], [5.46, 9.514, 10.87], [5.848, 6.997, 9.135], [1.526, 3.075, 7.239], [8.261, 9.441, 5.508], [8.403, 1.722, 11.468], [1.726, 1.472, 7.174], [9.072, 7.771, 11.976], [9.252, 8.214, 10.412], [8.939, 3.014, 6.154], [4.393, 4.19, 7.181], [9.164, 0.213, 7.631], [5.529, 4.785, 6.122], [4.315, 1.224, 10.539], [5.599, 0.946, 6.336], [9.341, 0.075, 6.013], [1.654, 0.168, 12.468], [7.541, 5.536, 7.692], [2.897, 3.779, 6.575], [5.601, 3.28, 12.085], [0.413, 10.182, 5.751], [8.28, 0.438, 8.951], [2.14, 7.486, 12.56], [4.138, 5.215, 8.414], [7.196, 8.347, 6.14], [1.585, 5.356, 10.799], [6.798, 8.472, 12.784], [0.75, 0.451, 10.065], [0.762, 1.15, 11.542], [1.373, 9.523, 9.606], [1.591, 3.381, 14.494], [1.435, 9.415, 7.991], [3.192, 10.084, 6.103], [8.231, 4.339, 5.451], [6.459, 4.23, 18.821], [5.116, 2.912, 7.877], [6.744, 0.899, 8.666], [8.573, 6.907, 9.71], [7.1, 5.345, 6.132], [7.702, 2.66, 7.178], [7.386, 6.855, 8.636], [2.885, 9.425, 10.195], [7.171, 6.848, 5.452], [1.911, 3.826, 10.319], [4.954, 5.771, 9.696], [4.279, 2.558, 11.446], [9.781, 1.317, 12.234], [4.31, 10.187, 9.957], [7.79, 7.184, 12.825], [6.199, 9.908, 12.279], [1.708, 10.411, 6.735], [7.702, 8.119, 7.669], [9.097, 1.572, 5.362], [3.009, 3.619, 13.716], [2.938, 5.026, 12.925], [4.488, 10.1, 8.332], [6.295, 1.896, 7.475], [0.346, 8.371, 10.132], [8.254, 6.763, 14.318], [5.653, 8.899, 6.158], [4.717, 10.113, 6.723], [10.487, 3.394, 6.665], [3.521, 3.638, 10.508], [2.654, 6.167, 11.778], [4.015, 6.353, 10.884], [4.82, 5.869, 24.344], [0.576, 7.608, 18.66], [7.286, 6.063, 15.889], [6.259, 9.372, 22.817], [10.019, 5.821, 18.21], [3.642, 5.979, 20.484], [3.153, 1.344, 15.417], [8.034, 0.667, 20.197], [2.29, 7.592, 20.053], [9.102, 2.464, 20.425], [4.995, 2.532, 16.972], [6.454, 5.876, 20.713], [2.378, 5.871, 24.292], [1.008, 2.371, 22.812], [10.071, 9.371, 24.343], [5.144, 0.622, 22.526], [1.048, 4.439, 18.758], [5.467, 2.413, 18.92], [8.949, 9.1, 19.647], [10.393, 7.621, 22.529], [4.008, 7.596, 16.321], [5.145, 7.62, 22.53], [6.596, 9.473, 20.692], [10.394, 4.122, 22.528], [4.734, 0.274, 15.355], [2.378, 2.372, 24.285], [3.406, 9.039, 14.949], [8.925, 4.12, 23.921], [6.262, 2.371, 22.822], [7.923, 4.183, 20.18], [10.071, 5.871, 24.343], [7.652, 7.575, 20.214], [8.296, 6.624, 17.471], [5.144, 4.12, 22.529], [2.42, 0.619, 22.33], [5.797, 7.303, 15.634], [1.01, 5.872, 22.817], [2.378, 9.375, 24.29], [3.672, 4.119, 23.918], [7.629, 2.374, 24.299], [7.672, 4.117, 22.336], [8.931, 6.012, 20.048], [2.34, 4.343, 20.26], [5.042, 5.842, 19.096], [7.672, 0.626, 22.337], [6.584, 2.351, 20.679], [7.671, 7.621, 22.336], [4.819, 9.37, 24.341], [3.672, 0.619, 23.915], [6.68, 0.653, 18.69], [6.259, 5.87, 22.819], [3.955, 3.83, 19.165], [3.673, 7.619, 23.919], [7.629, 9.374, 24.29], [0.036, 5.614, 16.279], [2.422, 4.123, 22.331], [1.213, 9.283, 20.78], [8.924, 7.62, 23.92], [10.073, 2.37, 24.341], [10.393, 0.62, 22.525], [0.541, 7.917, 14.817], [1.461, 2.296, 20.441], [4.82, 2.368, 24.344], [4.126, 0.972, 19.414], [9.066, 3.977, 18.41], [2.359, 0.344, 20.15], [7.629, 5.872, 24.292], [1.322, 2.16, 17.417], [1.182, 5.964, 20.758], [2.422, 7.621, 22.335], [1.009, 9.371, 22.816], [8.925, 0.62, 23.92], [1.738, 9.202, 13.82], [3.392, 2.361, 12.785], [7.373, 4.053, 15.6], [3.677, 9.154, 20.178], [8.051, 3.316, 11.672], [6.697, 1.149, 15.569], [6.074, 7.686, 18.906], [5.229, 10.469, 13.434], [4.892, 5.377, 16.998], [10.272, 9.402, 18.132], [0.656, 10.398, 15.023], [1.497, 10.117, 18.434], [9.5, 2.139, 15.842], [1.104, 1.694, 15.536], [2.617, 6.271, 15.563], [3.472, 7.203, 18.286], [7.915, 2.387, 14.861], [10.49, 2.6, 18.787], [9.638, 0.725, 18.798], [3.737, 3.882, 16.591], [4.248, 3.892, 14.769], [4.738, 9.54, 17.078], [0.922, 6.092, 14.711], [5.257, 9.624, 19.025]]}, "run_times": ["melt and quench of 2 cells with the learned potential PET-MAD, 64 runs (168 atoms): 2,907 to 5,144 s each on 4 vCPUs (AMD EPYC).", "r²SCAN relaxation, 128 runs (168 atoms): 144 to 926 s each on 16 vCPUs (AMD EPYC, Intel Xeon).", "HSE06 single point, 4 runs (168 atoms): 432 to 620 s each on 16 vCPUs (AMD EPYC)."]}